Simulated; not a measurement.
{"formula": "Ba3Sn2", "space_group": "P4_32_12", "property": "point defect", "of": {"defect": "Sn vacancy"}, "method": {"name": "r²SCAN supercell at one k-point, searched from several starting structures in PBEsol, corrected for its size, and set against HSE06's band edges", "program": "VASP 6.6.1, with our DFT code for the band edges and the permittivity, and pydefect 0.10.1 for the correction"}, "notes": ["Charges from +2 to −2 were calculated, in a supercell of 80 atoms whose images lie 13.4 Å apart. There, at one mean-value k-point, away from Γ, VASP relaxed eight defect structures with PBEsol, and then, with r²SCAN, the best at each charge that the defect held. A relaxation stops, often at its first step in the second functional, once it is predicted to gain under 4 meV more in the first or 8 meV in the second, and that gain is counted. One that runs out of steps may have up to 50 meV left. The size correction (after Kumagai and Oba) uses a static permittivity of 27 to 28 by axis."], "structure": {"cell": {"a": 6.68, "c": 18.021}, "sites": [["Ba", "4a", 0.1765, 0.1765, 0], ["Ba", "8b", 0.0834, 0.3411, 0.386], ["Sn", "8b", 0.0851, 0.1723, 0.7974]], "relaxed_in": "r²SCAN", "starting_structure": "a calculated one from the Materials Project"}, "values": {"host_band_gap_eV": 0.75, "stable_charges": [2, 1, 0], "transition_levels": [{"charges": "+2/+1", "above_valence_band_eV": 0.68, "below_conduction_band_eV": 0.07, "kind": "shallow donor"}, {"charges": "+1/0", "above_valence_band_eV": 0.73, "below_conduction_band_eV": 0.02, "kind": "shallow donor"}], "formation_energy_with_fermi_level_at_valence_band_top_eV": {"+2": 0.62, "+1": 1.3, "0": 2.04}, "formation_energy_with_fermi_level_in_mid_gap_eV": 1.38, "growth_for_these_energies": {"favours_the_defect": "most", "chemical_potentials_from_elements_at_0_K_eV": {"Sn": -1.11}, "in_equilibrium_with": ["solid Ba₂Sn from the Materials Project"]}, "opposite_growth": {"chemical_potentials_from_elements_at_0_K_eV": {"Sn": -1.06}, "in_equilibrium_with": ["solid BaSn from the Materials Project"], "adds_to_formation_energy_eV": 0.04}}, "ground_state": {"method": "r²SCAN", "program": "our DFT code", "energy_above_hull_meV_per_atom": 0, "magnetic_order": "none"}, "notes_on_the_results": {"notes": ["Aligned by the mean electrostatic potential, HSE06's valence-band top lies 0.14 eV below r²SCAN's, and its conduction-band bottom 0.01 eV below r²SCAN's, whose gap is 0.62 eV with the supercell's settings. These values leave out spin–orbit coupling, which narrows the ground state's gap by 0.03 eV. Unless it is said below, a deep level stays put while those edges move, so its depth changes by that edge's shift.", "The level (+2/+1) is shallow: no deeper state of its electron was found by a search that began in PBEsol, and a hydrogen-like model with a calculated band mass of 1 free-electron masses binds it by roughly 0.071 eV. The level (+1/0) is shallow: no deeper state of its electron was found by a search that began in PBEsol, and a hydrogen-like model with a calculated band mass of 1 free-electron masses binds it by roughly 0.018 eV.", "At a charge of +2, its nearest Sn (at first 2.97 Å away) moves about 0.3 Å inwards, and its 2 nearest Ba (at first 3.55 Å away) move by under 0.05 Å on average.", "The remaining notes are on the crystal's structure and ground state.", "At its size, the gap in r²SCAN is typically 20 to 40% too narrow, by our tests, and can be under half the real one."], "on_the_method": {"known_error": "This sort of defect wasn't checked systematically, but donors' levels deeper than 0.1 eV were 0.4 eV from measured ones on average, and anion vacancies' 0.6 eV; formation energies were 0.5 eV off for Schottky and Frenkel pairs, nearly all in halides, and a like calculation of neutral oxygen vacancies was 0.8 eV off."}}, "run_times": {"this_property": ["Our DFT code, r²SCAN single point (20 atoms, 16 k-points): 16 s on 4 vCPUs (Intel Xeon 6975P-C).", "Our DFT code, r²SCAN single point (20 atoms, 50 k-points): 36 s on 4 vCPUs (Intel Xeon 6975P-C).", "Our DFT code, HSE06 single point with band energies (20 atoms, 16 k-points, bands at 4 k-points): 4.9 min on 32 vCPUs (AMD EPYC).", "Our DFT code, r²SCAN single point with band energies (20 atoms, 36 k-points, bands at 4 k-points): 48 s on 4 vCPUs (Intel Xeon 6975P-C).", "Our DFT code, r²SCAN DFPT Γ-point phonons, permittivity and Born charges with their ground state (20 atoms, 50 k-points, further k-points of its own for the field's response): 5.9 min on 16 vCPUs (AMD EPYC).", "pydefect, finite-size charge corrections, 7 runs: 2 to 3 s each on 4 vCPUs (AMD EPYC), summing to 16 s.", "Its runs, timed or not, include those on the perfect crystal, and any on an element, but not those behind its hull of competing phases."]}}